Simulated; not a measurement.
{"property": "core-level binding energies and their shifts (XPS)", "surface": "bare C54-TiSi₂(001)", "species": "W(NtBu)2(NMe2)2 (bis(tert-butylimido)bis(dimethylamido)tungsten), adsorbed whole. 2 of its N are each bonded to 1 Ti of the surface; its W is bonded to 2 Si of the surface; 1 of its H is bonded to 1 Ti of the surface. Within the slab 2 Si–Si and 2 Si–Ti bonds opened and 1 Si–Ti and 1 Si–Si bonds formed.", "structure_from": "r²SCAN+rVV10 in our DFT code relaxed it, after a search with a learned potential. It's the lowest structure found in which the adsorbate stays whole, and its reactions, which may lead lower, weren't searched for. In that functional it lies at -3.51 eV from the clean slab and the free adsorbate.", "series": ["Core levels after adsorption of compounds of W on bare C54-TiSi₂(001), changing the ligands"], "slab": "The slab was cut from the bulk crystal, with 4 atomic layers. The lowest 2 are held at the bulk's places. Here its cell has 32 Ti, 64 Si, W, 12 C, 4 N and 30 H in all, on 1.57 nm², which makes 0.64 of the added species per nm². This four-layer slab takes a slight (2×1) distortion, which is calculated and not a measured one. The clean face is metastable, as a rearranged form of a slab of 96 atoms lies about 1.1 eV lower in r²SCAN+rVV10.", "definition": "A binding energy is the energy that takes one electron out of that atom's core shell, with the other electrons relaxed and the nuclei held, as in the main line of an X-ray photoelectron spectrum (XPS). It counts from the Fermi level. For a shift from a gas, the clean face's work function is added. A shift is this line less the other, so that a positive one is a higher binding energy. Its initial-state part is the change in the depth of the shell's Kohn–Sham level without a hole, and its final-state part is the rest, which is negative where the hole is better screened. Satellites, multiplets and vibrations are left out.", "method": "Plane-wave PAW DFT in VASP 6.6.1, in r²SCAN, RPBE and PBEsol, all on that one structure, with a cutoff of 450 eV, real-space projectors, Gaussian smearing of 0.15 eV, a Γ-centred 3×3 mesh, and the Coulomb kernel cut off across the vacuum. The PAW files are Ti_sv, Si_GW, W_sv_GW, C, N_GW and H. Each energy is the difference of two self-consistent total energies, with and without the hole (ΔSCF). The hole is spherical and has no spin, and the rest of the core is frozen. The runs have no spin. The electron goes to the Fermi level. Our own classical correction, for a charge and its mirror image with the calculated dipole, takes out the repulsion of the hole's periodic images. Charges are Bader's, from critic2, and count the hole's own. They're only a rough guide to a shift, since a hole makes its atom's basin swell, and the border between two atoms of one element moves easily. So a species' gain of Bader electrons overstates what the hole draws from the slab, most of all where its atom is bonded to the surface. A bond here is a distance within about 0.4 Å of the sum of two covalent radii.", "scale": "The calculation gives only differences, so each functional is made to match one measured line of each element, which no shift depends on: W 4f7/2 at 31.4 eV from the Fermi level in tungsten (as given by the X-Ray Data Booklet); N 1s at 405.52 eV in NH3 gas (as given by Jana and Herbert, 2023); C 1s at 290.84 eV in CH4 gas (as given by Wang and Chong, 2025); Ti 2p3/2 at 453.8 eV from the Fermi level in titanium (as given by the X-Ray Data Booklet); Si 2p3/2 at 107.1 eV in SiH4 gas (our estimate from the 107.3 eV that Ozaki et al., 2016 give for Si 2p, which we take for the doublet's centre).", "known_errors": "Our lab check was on faces of metals, clean and with atoms or small molecules. r²SCAN missed 19 measured shifts of the substrate's own top atoms by 0.07 eV on average, or 20% of their mean size (RPBE by 0.06 eV and PBEsol by 0.06 eV), and by 0.1 at most, and had the right sign in 15 of the 15 of 0.2 eV or more. It missed 34 binding energies by 0.20 eV on average, or 0.05% (RPBE by 0.26 eV and PBEsol by 0.27 eV), and by 0.7 at most. In a change of those from one species or surface to another it missed by 0.29 eV, or 23% of the changes' mean size. That met our own marks. It had no case like this one, with such a species on this sort of substrate, so these values' errors may be larger. A transition metal's own line in a compound is less sure: r²SCAN missed 6 measured shifts of Ti, Cr, Fe and Co between gases by 0.45 eV on average, or 18% (HSE06 by 0.30 eV). The scale of W and Ti is set in a metallic crystal, and carries over to other materials less well. On such scales r²SCAN's binding energies of gases were off from measurements by -0.1 to +0.1 eV for Sn, -1.2 to -0.3 eV for Ti, -1.1 to -0.3 eV for Cr, +0.3 to +0.4 eV for Fe and +0.2 to +0.9 eV for Co (at most 0.3%), and no other element was tested. A distance between such a line and another element's has that error too, and shifts between like compounds should be surer. On the molecules by which we chose the PAW files, r²SCAN's shifts differed on average from those of all-electron PySCF, whose whole core relaxes, by 0.07 eV for W (1%; 4 molecules; 0.03 eV in the final-state part alone), 0.04 eV for N (1%; 8 molecules; 0.02 eV in the final-state part alone), 0.05 eV for C (1%; 10 molecules; 0.03 eV in the final-state part alone), 0.09 eV for Ti (3%; 3 molecules; 0.10 eV in the final-state part alone) and 0.18 eV for Si (7%; 6 molecules; 0.11 eV in the final-state part alone). In tests on Al, Cu or Ru, a line moved by 0.02 eV on average and 0.07 at most with the holes twice as far apart, at the same coverage (6 holes, in PBEsol); by 0.01 eV on average and 0.02 at most with a finer k-mesh (6 holes, in PBEsol); by 0.04 eV on average and 0.14 at most with a cutoff of 600 eV and exact projectors (6 holes, in r²SCAN). At the top of a tall species the holes' distance moved one by 0.11 eV. No thicker slab of a metal was tested. No shift of a surface species from a free molecule was checked against measurements, and such a one also has the error of the face's vacuum level. The lines are for this coverage, and include the field of the species in the other cells. In three PBEsol tests outside metals, a quarter of the coverage moved a line by 0.14 to 0.37 eV, or 14 to 27% of the species' change to the vacuum level. A line also depends on its structure: bonds 0.02 Å shorter moved one molecule's Hf 4f by 0.22 eV.", "doubts_on_the_structure": ["It counts as whole, but has 1 W–N bond stretched by over 18%, and so has gone part of the way to a reaction."], "not_calculated": "The lines of 1 further sort of atom in or beside the species.", "substrate": {"about": "Its own lines are of a hole in a supercell of 108 atoms of the bulk crystal, at the slab's calculated lattice. The scales' crystals have lattices of their own, so even a pure metal's line can differ a little from the one that sets its scale.", "binding_energy_eV": {"Ti 2p3/2": {"r²SCAN": 453.35, "RPBE": 453.39, "PBEsol": 453.36}, "Si 2p3/2": {"r²SCAN": 98.97, "RPBE": 99.08, "PBEsol": 99.16}}, "clean_face's_work_function_eV": {"r²SCAN": 3.76, "RPBE": 3.66, "PBEsol": 3.84}, "work_function_with_the_species_in_r²SCAN_eV": 3.51}, "lines": [{"line": "W 4f7/2", "atom": "W1", "which_is": "W in W(NtBu)2(NMe2)2, bonded to 4 N, and to 2 Si of the surface", "atoms_like_it_with_itself": 1, "bond_lengths_ang": {"N": [1.78, 2.04, 2.07, 2.41], "surface Si": [2.55, 2.67]}, "height_over_the_clean_face's_outermost_heavy_atom_ang": 2.1, "binding_energy_eV": {"r²SCAN": 32.06, "RPBE": 31.98, "PBEsol": 31.95}, "shifts": [{"from": "free W(NtBu)2(NMe2)2's W bonded to 4 N", "eV": {"r²SCAN": -2.32, "RPBE": -2.22, "PBEsol": -2.07}, "initial-state_part_in_r²SCAN_eV": 0.18, "final-state_part_in_r²SCAN_eV": -2.5}], "in_r²SCAN": {"bader_charge_without_and_with_the_hole_e": [1.78, 1.33], "species'_gain_of_bader_electrons_with_the_hole": 1.13, "correction_for_the_hole's_images_already_included_eV": 0.0}}, {"line": "N 1s", "atom": "N2", "which_is": "N in W(NtBu)2(NMe2)2, bonded to C and W, and to Ti of the surface", "atoms_like_it_with_itself": 1, "bond_lengths_ang": {"C": [1.49], "W": [2.04], "surface Ti": [1.9]}, "height_over_the_clean_face's_outermost_heavy_atom_ang": 2.1, "binding_energy_eV": {"r²SCAN": 396.35, "RPBE": 396.43, "PBEsol": 396.65}, "shifts": [{"from": "free W(NtBu)2(NMe2)2's N bonded to C and W", "eV": {"r²SCAN": -1.95, "RPBE": -1.88, "PBEsol": -1.78}, "initial-state_part_in_r²SCAN_eV": 0.31, "final-state_part_in_r²SCAN_eV": -2.26}], "in_r²SCAN": {"bader_charge_without_and_with_the_hole_e": [-1.26, -1.2], "species'_gain_of_bader_electrons_with_the_hole": 0.82, "correction_for_the_hole's_images_already_included_eV": 0.0}}, {"line": "C 1s", "atom": "C3", "which_is": "C in W(NtBu)2(NMe2)2, bonded to 3 H and N", "atoms_like_it_with_itself": 3, "bond_lengths_ang": {"H": [1.09, 1.09, 1.1], "N": [1.47]}, "height_over_the_clean_face's_outermost_heavy_atom_ang": 2.7, "binding_energy_eV": {"r²SCAN": 285.18, "RPBE": 285.15, "PBEsol": 285.15}, "shifts": [{"from": "free W(NtBu)2(NMe2)2's C bonded to 3 H and N", "eV": {"r²SCAN": -1.93, "RPBE": -1.96, "PBEsol": -1.84}, "initial-state_part_in_r²SCAN_eV": 0.18, "final-state_part_in_r²SCAN_eV": -2.11}], "in_r²SCAN": {"bader_charge_without_and_with_the_hole_e": [0.31, -0.8], "species'_gain_of_bader_electrons_with_the_hole": 0.54, "range_of_the_like_atoms'_initial-state_shifts_from_this_one_eV": [-0.04, 0.04], "correction_for_the_hole's_images_already_included_eV": -0.02}}, {"line": "C 1s", "atom": "C4", "which_is": "C in W(NtBu)2(NMe2)2, bonded to 3 H and N", "atoms_like_it_with_itself": 1, "bond_lengths_ang": {"H": [1.1, 1.1, 1.13], "N": [1.43]}, "height_over_the_clean_face's_outermost_heavy_atom_ang": 2.7, "binding_energy_eV": {"r²SCAN": 285.57, "RPBE": 285.52, "PBEsol": 285.53}, "shifts": [{"from": "free W(NtBu)2(NMe2)2's C bonded to 3 H and N", "eV": {"r²SCAN": -1.53, "RPBE": -1.59, "PBEsol": -1.46}, "initial-state_part_in_r²SCAN_eV": 0.74, "final-state_part_in_r²SCAN_eV": -2.27}], "in_r²SCAN": {"bader_charge_without_and_with_the_hole_e": [0.38, -0.76], "species'_gain_of_bader_electrons_with_the_hole": 0.58, "correction_for_the_hole's_images_already_included_eV": -0.01}}, {"line": "N 1s", "atom": "N5", "which_is": "N in W(NtBu)2(NMe2)2, bonded to 2 C and W, and to Ti of the surface", "atoms_like_it_with_itself": 1, "bond_lengths_ang": {"C": [1.47, 1.47], "W": [2.41], "surface Ti": [2.08]}, "height_over_the_clean_face's_outermost_heavy_atom_ang": 2.2, "binding_energy_eV": {"r²SCAN": 397.95, "RPBE": 397.98, "PBEsol": 398.16}, "shifts": [{"from": "free W(NtBu)2(NMe2)2's N bonded to 2 C and W", "eV": {"r²SCAN": -1.61, "RPBE": -1.62, "PBEsol": -1.49}, "initial-state_part_in_r²SCAN_eV": 0.35, "final-state_part_in_r²SCAN_eV": -1.96}], "in_r²SCAN": {"bader_charge_without_and_with_the_hole_e": [-1.25, -1.2], "species'_gain_of_bader_electrons_with_the_hole": 0.64, "correction_for_the_hole's_images_already_included_eV": -0.01}}, {"line": "N 1s", "atom": "N6", "which_is": "N in W(NtBu)2(NMe2)2, bonded to 2 C and W", "atoms_like_it_with_itself": 1, "bond_lengths_ang": {"C": [1.43, 1.45], "W": [2.07]}, "height_over_the_clean_face's_outermost_heavy_atom_ang": 3.1, "binding_energy_eV": {"r²SCAN": 397.65, "RPBE": 397.69, "PBEsol": 397.88}, "shifts": [{"from": "free W(NtBu)2(NMe2)2's N bonded to 2 C and W", "eV": {"r²SCAN": -1.92, "RPBE": -1.92, "PBEsol": -1.78}, "initial-state_part_in_r²SCAN_eV": 0.03, "final-state_part_in_r²SCAN_eV": -1.95}], "in_r²SCAN": {"bader_charge_without_and_with_the_hole_e": [-1.21, -1.18], "species'_gain_of_bader_electrons_with_the_hole": 0.71, "correction_for_the_hole's_images_already_included_eV": -0.03}}, {"line": "N 1s", "atom": "N7", "which_is": "N in W(NtBu)2(NMe2)2, bonded to C and W", "atoms_like_it_with_itself": 1, "bond_lengths_ang": {"C": [1.44], "W": [1.78]}, "height_over_the_clean_face's_outermost_heavy_atom_ang": 3.1, "binding_energy_eV": {"r²SCAN": 396.54, "RPBE": 396.61, "PBEsol": 396.84}, "shifts": [{"from": "free W(NtBu)2(NMe2)2's N bonded to C and W", "eV": {"r²SCAN": -1.75, "RPBE": -1.7, "PBEsol": -1.59}, "initial-state_part_in_r²SCAN_eV": 0.44, "final-state_part_in_r²SCAN_eV": -2.19}], "in_r²SCAN": {"bader_charge_without_and_with_the_hole_e": [-1.17, -1.14], "species'_gain_of_bader_electrons_with_the_hole": 0.85, "correction_for_the_hole's_images_already_included_eV": -0.01}}, {"line": "C 1s", "atom": "C8", "which_is": "C in W(NtBu)2(NMe2)2, bonded to N and 3 C", "atoms_like_it_with_itself": 1, "bond_lengths_ang": {"N": [1.49], "C": [1.53, 1.54, 1.54]}, "height_over_the_clean_face's_outermost_heavy_atom_ang": 3.3, "binding_energy_eV": {"r²SCAN": 285.6, "RPBE": 285.61, "PBEsol": 285.71}, "shifts": [{"from": "free W(NtBu)2(NMe2)2's C bonded to N and 3 C", "eV": {"r²SCAN": -1.63, "RPBE": -1.64, "PBEsol": -1.55}, "initial-state_part_in_r²SCAN_eV": 0.14, "final-state_part_in_r²SCAN_eV": -1.77}], "in_r²SCAN": {"bader_charge_without_and_with_the_hole_e": [0.4, -0.67], "species'_gain_of_bader_electrons_with_the_hole": 0.64, "correction_for_the_hole's_images_already_included_eV": -0.04}}, {"line": "C 1s", "atom": "C9", "which_is": "C in W(NtBu)2(NMe2)2, bonded to N and 3 C", "atoms_like_it_with_itself": 1, "bond_lengths_ang": {"N": [1.44], "C": [1.54, 1.54, 1.54]}, "height_over_the_clean_face's_outermost_heavy_atom_ang": 3.7, "binding_energy_eV": {"r²SCAN": 286.2, "RPBE": 286.22, "PBEsol": 286.33}, "shifts": [{"from": "free W(NtBu)2(NMe2)2's C bonded to N and 3 C", "eV": {"r²SCAN": -1.03, "RPBE": -1.04, "PBEsol": -0.94}, "initial-state_part_in_r²SCAN_eV": 0.6, "final-state_part_in_r²SCAN_eV": -1.63}], "in_r²SCAN": {"bader_charge_without_and_with_the_hole_e": [0.49, -0.62], "species'_gain_of_bader_electrons_with_the_hole": 0.66, "correction_for_the_hole's_images_already_included_eV": -0.05}}, {"line": "C 1s", "atom": "C10", "which_is": "C in W(NtBu)2(NMe2)2, bonded to 3 H and C", "atoms_like_it_with_itself": 5, "bond_lengths_ang": {"H": [1.09, 1.09, 1.09], "C": [1.54]}, "height_over_the_clean_face's_outermost_heavy_atom_ang": 3.2, "binding_energy_eV": {"r²SCAN": 284.44, "RPBE": 284.48, "PBEsol": 284.45}, "shifts": [{"from": "free W(NtBu)2(NMe2)2's C bonded to 3 H and C", "eV": {"r²SCAN": -1.65, "RPBE": -1.68, "PBEsol": -1.59}, "initial-state_part_in_r²SCAN_eV": 0.13, "final-state_part_in_r²SCAN_eV": -1.78}], "in_r²SCAN": {"bader_charge_without_and_with_the_hole_e": [-0.04, -1.12], "species'_gain_of_bader_electrons_with_the_hole": 0.54, "range_of_the_like_atoms'_initial-state_shifts_from_this_one_eV": [-0.17, 0.33], "correction_for_the_hole's_images_already_included_eV": -0.03}}, {"line": "C 1s", "atom": "C11", "which_is": "C in W(NtBu)2(NMe2)2, bonded to 3 H and C", "atoms_like_it_with_itself": 1, "bond_lengths_ang": {"H": [1.09, 1.09, 1.11], "C": [1.54]}, "height_over_the_clean_face's_outermost_heavy_atom_ang": 2.7, "binding_energy_eV": {"r²SCAN": 284.92, "RPBE": 284.92, "PBEsol": 284.91}, "shifts": [{"from": "free W(NtBu)2(NMe2)2's C bonded to 3 H and C", "eV": {"r²SCAN": -1.16, "RPBE": -1.24, "PBEsol": -1.12}, "initial-state_part_in_r²SCAN_eV": 0.98, "final-state_part_in_r²SCAN_eV": -2.14}], "in_r²SCAN": {"bader_charge_without_and_with_the_hole_e": [-0.06, -1.11], "species'_gain_of_bader_electrons_with_the_hole": 0.53, "correction_for_the_hole's_images_already_included_eV": -0.02}}, {"line": "Ti 2p3/2", "atom": "Ti12", "which_is": "surface Ti bonded to 7 Si, and to N of the species", "atoms_like_it_with_itself": 1, "bond_lengths_ang": {"Si": "2.68 to 2.99", "species N": [1.9]}, "height_over_the_clean_face's_outermost_heavy_atom_ang": 0.3, "binding_energy_eV": {"r²SCAN": 454.16, "RPBE": 454.13, "PBEsol": 454.09}, "shifts": [{"from": "the substrate's own line", "eV": {"r²SCAN": 0.8, "RPBE": 0.73, "PBEsol": 0.73}, "initial-state_part_in_r²SCAN_eV": 0.91, "final-state_part_in_r²SCAN_eV": -0.11}], "in_r²SCAN": {"bader_charge_without_and_with_the_hole_e": [1.48, 1.08], "correction_for_the_hole's_images_already_included_eV": 0.0}}, {"line": "Si 2p3/2", "atom": "Si13", "which_is": "surface Si bonded to Si and 4 Ti, and to W of the species", "atoms_like_it_with_itself": 1, "bond_lengths_ang": {"Si": [2.51], "Ti": [2.59, 2.68, 2.71, 2.72], "species W": [2.55]}, "height_over_the_clean_face's_outermost_heavy_atom_ang": 0.0, "binding_energy_eV": {"r²SCAN": 98.99, "RPBE": 99.09, "PBEsol": 99.2}, "shifts": [{"from": "the substrate's own line", "eV": {"r²SCAN": 0.02, "RPBE": 0.01, "PBEsol": 0.04}, "initial-state_part_in_r²SCAN_eV": 0.05, "final-state_part_in_r²SCAN_eV": -0.03}], "in_r²SCAN": {"bader_charge_without_and_with_the_hole_e": [-0.58, -1.11], "correction_for_the_hole's_images_already_included_eV": 0.0}}, {"line": "Ti 2p3/2", "atom": "Ti14", "which_is": "surface Ti bonded to H and 8 Si", "atoms_like_it_with_itself": 1, "bond_lengths_ang": {"H": [2.16], "Si": "2.54 to 2.81"}, "height_over_the_clean_face's_outermost_heavy_atom_ang": -0.1, "binding_energy_eV": {"r²SCAN": 453.58, "RPBE": 453.6, "PBEsol": 453.58}, "shifts": [{"from": "the substrate's own line", "eV": {"r²SCAN": 0.23, "RPBE": 0.21, "PBEsol": 0.22}, "initial-state_part_in_r²SCAN_eV": 0.51, "final-state_part_in_r²SCAN_eV": -0.28}], "in_r²SCAN": {"bader_charge_without_and_with_the_hole_e": [1.23, 0.83], "correction_for_the_hole's_images_already_included_eV": 0.0}}, {"line": "Ti 2p3/2", "atom": "Ti15", "which_is": "surface Ti bonded to 8 Si, and to N of the species", "atoms_like_it_with_itself": 1, "bond_lengths_ang": {"Si": "2.59 to 3.05", "species N": [2.08]}, "height_over_the_clean_face's_outermost_heavy_atom_ang": 0.1, "binding_energy_eV": {"r²SCAN": 454.09, "RPBE": 454.05, "PBEsol": 454.02}, "shifts": [{"from": "the substrate's own line", "eV": {"r²SCAN": 0.74, "RPBE": 0.66, "PBEsol": 0.66}, "initial-state_part_in_r²SCAN_eV": 0.98, "final-state_part_in_r²SCAN_eV": -0.24}], "in_r²SCAN": {"bader_charge_without_and_with_the_hole_e": [1.41, 1.01], "correction_for_the_hole's_images_already_included_eV": 0.0}}], "agreement_of_the_functionals": {"shifts_whose_sign_they_agree_on": 14, "shifts_whose_sign_they_disagree_on": 0, "other_shifts_within_0.1_eV_of_zero_in_one_or_more": 1, "their_mean_span": "0.11 eV, or 8% of the shifts' mean size"}, "clean_face's_top_atoms'_binding_energies_in_r²SCAN_eV": ["Si bonded to 2 Si and 4 Ti, 0.1 Å deep: 99.04", "Ti bonded to 8 Si, 0.1 Å deep: 453.74", "Ti bonded to 10 Si, 2.2 Å deep: 453.35", "Ti bonded to 10 Si, 2.1 Å deep: 453.68", "Si bonded to 2 Si and 5 Ti, 2.2 Å deep: 99.11"], "structure": {"about": "In Å, with z along the outward normal. The atoms with lines are numbered, and the rest of the species and the slab's nearest atoms follow.", "cell_ang": [[12.547, 0.0, 0.0], [-1.763, 12.492, 0.0], [0.0, 0.0, 23.0]], "atoms": ["W1 0.00 0.00 0.00", "N2 -0.06 -2.04 -0.01", "C3 1.87 2.79 0.56", "C4 2.95 -0.91 0.54", "N5 0.56 2.34 0.07", "N6 1.82 -0.15 0.97", "N7 -1.44 0.31 1.00", "C8 -0.08 -3.00 1.12", "C9 -2.74 0.46 1.59", "C10 1.11 -3.98 1.06", "C11 -3.74 1.08 0.59", "Ti12 -0.29 -2.16 -1.88", "Si13 -1.35 0.28 -2.14", "Ti14 -4.00 0.83 -2.22", "Ti15 0.45 2.31 -2.01", "C -3.32 -0.90 1.99", "C -2.65 1.36 2.83", "H -2.71 -1.39 2.75", "H -3.39 -1.54 1.12", "H -4.33 -0.76 2.40", "H -2.40 2.39 2.57", "H -3.61 1.36 3.37", "H -1.88 0.98 3.51", "H -3.99 0.29 -0.14", "H -3.33 1.98 0.12", "H -4.68 1.35 1.08", "C -1.38 -3.82 1.06", "C 0.01 -2.32 2.49", "H -2.25 -3.18 1.15", "H -1.44 -4.35 0.10", "H -1.40 -4.56 1.86", "H 1.03 -1.99 2.69", "H -0.64 -1.45 2.55", "H -0.27 -3.03 3.27", "H 1.04 -4.63 0.19", "H 1.10 -4.61 1.95", "H 2.06 -3.45 1.03", "C -0.43 3.14 0.80", "H -0.25 4.21 0.67", "H -1.44 2.92 0.46", "H -0.37 2.91 1.88", "H 2.10 3.80 0.21", "H 2.66 2.11 0.24", "H 1.87 2.83 1.66", "C 2.04 0.37 2.31", "H 1.16 0.93 2.64", "H 2.91 1.04 2.36", "H 2.21 -0.44 3.03", "H 2.66 -1.66 -0.21", "H 3.44 -1.46 1.36", "H 3.77 -0.26 0.11", "Ti 4.08 -0.84 -2.18", "Si -0.89 -1.02 -4.24", "Si -4.75 3.25 -2.22", "Si -3.54 -0.50 -4.36", "Si -4.50 2.13 -4.37", "Ti -1.77 1.58 -4.34", "Si 2.23 -3.07 -2.34", "Si -3.20 -1.64 -2.26", "Si 1.41 -0.08 -2.26", "Si 0.18 -4.84 -2.27", "Si 0.92 1.09 -4.31", "Si -5.76 -1.17 -2.22", "Si -0.29 4.85 -2.26", "Si 3.34 1.62 -2.29", "Si 2.30 4.72 -2.30", "Si 0.03 3.63 -4.32", "Si -6.69 1.29 -2.17", "Si -2.20 2.97 -2.30", "Si -0.03 -3.55 -4.28", "Ti -6.27 0.04 -4.38", "Si -3.11 -5.25 -2.53", "Ti 1.80 -1.54 -4.31", "Ti 3.03 -5.46 -2.27", "Ti 2.76 3.13 -4.29"]}, "run_times": ["the ground state of a slab in VASP, in PBEsol and then RPBE and then r²SCAN (143 atoms): 4,693 s on 16 vCPUs (AMD EPYC).", "a core hole of a slab in VASP, in PBEsol and then RPBE and then r²SCAN, 15 runs (143 atoms): 3,262 to 8,966 s each on 16 vCPUs (AMD EPYC, Intel Xeon)."]}